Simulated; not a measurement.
{"formula": "NaPO3", "space_group": "P-1", "property": "point defect", "of": {"defect": "N on O's site", "site": ["O", "2i", 0.132, 0.9133, 0.2424]}, "method": {"name": "HSE06 supercell at one k-point, with the atoms held where r²SCAN left them after a search in PBEsol, and corrected for its size", "program": "VASP 6.6.1, with our DFT code for the band gap and the permittivities, and pydefect 0.10.1 for the correction"}, "notes": ["Only the nearest neighbours are listed, so longer bonds may be left out.", "The remaining notes are on the crystal's structure and ground state.", "The gap in r²SCAN is typically 20 to 30% too narrow, by our tests."], "caution": "Some of these results are doubtful; see the notes after them.", "values": {"host_band_gap_eV": 7.2, "stable_charges": [0, -1], "further_charges_may_be_stable": true, "transition_levels": [{"charges": "0/-1", "above_valence_band_eV": 2.48, "below_conduction_band_eV": 4.72}]}, "structure": {"cell": {"a": 7.017, "b": 7.066, "c": 7.832, "alpha": 93.61, "beta": 103.12, "gamma": 90.01}, "sites": [["Na", "2i", 0.0551, 0.2516, 0.2799], ["Na", "2i", 0.256, 0.4769, 0.0148], ["Na", "2i", 0.4215, 0.7434, 0.7017], ["P", "2i", 0.0405, 0.7369, 0.3187], ["P", "2i", 0.2806, 0.9461, 0.1162], ["P", "2i", 0.3792, 0.2644, 0.6784], ["O", "2i", 0.0431, 0.5623, 0.2016], ["O", "2i", 0.1271, 0.7334, 0.5099], ["O", "2i", 0.132, 0.9133, 0.2424], ["O", "2i", 0.1772, 0.1839, 0.7105], ["O", "2i", 0.2424, 0.8062, 0.962], ["O", "2i", 0.2755, 0.1541, 0.0956], ["O", "2i", 0.3658, 0.2694, 0.4873], ["O", "2i", 0.4415, 0.4381, 0.7968], ["O", "2i", 0.4893, 0.9124, 0.247]], "relaxed_in": "r²SCAN", "starting_structure": "a calculated one from the Materials Project"}, "ground_state": {"method": "r²SCAN", "program": "our DFT code", "energy_above_hull_meV_per_atom": 0, "magnetic_order": "none"}, "notes_on_the_results": {"notes": ["Charges from +1 to −1 were calculated, in a supercell of 90 atoms whose images lie 10.0 Å apart. There, at one mean-value k-point, away from Γ, VASP relaxed eleven defect structures with PBEsol, and then, with r²SCAN, the best at each charge that the defect held. A relaxation stops, often at its first step in the second functional, once it is predicted to gain under 4 meV more in the first or 8 meV in the second, and that gain is counted. One that runs out of steps may have up to 50 meV left. The size correction (after Kumagai and Oba) uses a static permittivity of 4.6 to 5.8 by axis. Of three sites it is on the one that is lowest at a charge of −1, by 1.82 and 1.93 eV in PBEsol. Its other charges were started only there, and on another site its levels may differ. Of the nine sites that O has, only three were calculated.", "VASP then ran HSE06 on three of the defect's structures and on the perfect cell, with the atoms held. Those are the states that were stable in r²SCAN or might become so, and the hybrid hasn't tested any other charge. The valence-band top is the perfect cell's highest level, moved by r²SCAN's step from its k-point to the true top, and the gap of 7.2 eV is HSE06's by our DFT code.", "The study in r²SCAN has these doubts. At a charge of +1, but for the move of the valence-band top to HSE06's, holes are bound hardly more deeply than in the perfect crystal, if at all, and may lie on the host. So that charge isn't counted. Whether a charge more positive than 0 is stable isn't known, since that turns on an energy that this method can't give. The hybrid ran only on its structures, so a level beside a charge of +1 isn't settled here either.", "As the Fermi level rises through the gap, the defect's charge goes from 0 to −1. (0/−1) lies 2.48 eV above the valence-band top and 4.72 eV below the conduction-band bottom. No positive state was found to be stable in the gap (though the crossing (+1/0) lies only 0.45 eV inside the valence band).", "Counting from the valence-band top, the study from r²SCAN's energies, in the same gap, has (+1/0) at 0.28 eV; (0/−1) at 2.60 eV. Not all of that study's levels are settled.", "At a charge of −1, it has 2 P at 1.58 Å and 1 Na at 2.37 Å, where O had 2 P at 1.61 Å and 1 Na at 2.46 Å. At a charge of 0, with one unpaired electron and 64% of the atoms' spin on one N, it has 2 P at 1.63 Å, where O had 2 P at 1.61 Å.", "At a charge of +1, HSE06 leaves a force of 1.5 eV/Å, net of any in the perfect cell, on an atom of a localised state that misses being stable by 0.45 eV, so that state might gain up to some tenths of an eV by relaxing.", "HSE06 often makes so wide a gap too narrow, by a few tenths of an eV or, in the widest, by over 2 eV, so levels may lie further from one edge or both than is given, and one just inside the true gap may be missed."], "on_the_method": {"known_error": "Only two deep acceptors' levels were checked, which were 0.06 and 0.13 eV deeper than measured."}}, "run_times": {"this_property": ["Our DFT code, r²SCAN single point (30 atoms, 24 k-points): 26 s on 4 vCPUs (Intel Xeon Platinum 8259CL).", "Our DFT code, HSE06 single point with band energies (30 atoms, 18 k-points, bands at 1 k-point): 1.8 min on 16 vCPUs (AMD EPYC).", "Our DFT code, r²SCAN single point with band energies (30 atoms, 48 k-points, bands at 4 k-points): 10 s on 16 vCPUs (AMD EPYC).", "Our DFT code, r²SCAN DFPT Γ-point phonons, permittivity and Born charges with their ground state (30 atoms, 24 k-points, further k-points of its own for the field's response): 53 s on 16 vCPUs (AMD EPYC).", "pydefect, finite-size charge corrections, 12 runs: 2 to 4 s each on 4 vCPUs (AMD EPYC), summing to 34 s.", "Its runs, timed or not, include those on the perfect crystal, and the semilocal search for the defect's structures."]}}